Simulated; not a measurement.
{"formula": "Au2SnBi", "space_group": "Pm", "property": "optical response and colour of a metal", "method": {"name": "r²SCAN", "program": "dft", "known_error": "In our tests on 21 metals, its reflectance near 633 nm missed the measured one by 4 percentage points in the median, but by 19 to 28 in copper, TiN and AuAl₂, and in an earlier test by 38 in VN."}, "notes": ["The spectrum is that of independent particles, without local fields or spin–orbit coupling. The free electrons' damping isn't calculated, but taken as 0.1 eV. The transitions between bands are smeared by 0.1 eV, and their lifetimes, which would smooth peaks and dips, are left out.", "A reflectance is a flat surface's at normal incidence, and the colour is that of its mirror reflection in daylight. They and ε are means over polarisations. The film is free-standing and has that mean ε, and the sunlight is AM1.5G. The sphere is far smaller than the wavelength, and a value for a range is a mean over photon energy.", "r²SCAN puts the filled d bands of Au too high, so any transitions from them begin too low, in a true metal by some tenths of an eV.", "The lowest plasmon is taken as the first energy at which ε₁ rises through zero with an ε₂ under 2, or under 5 if that zero is sharp. The strongest peak of energy loss can lie far higher. Over 8 eV ε₁ often grazes zero, so the plasmon can be many eV wide, and another zero could have counted. Its energy hasn't been tested against measurement."], "structure": {"cell": {"a": 4.227, "b": 4.009, "c": 5.742, "beta": 105.98}, "sites": [["Au", "1a", 0, 0, 0], ["Au", "1b", 0.3028, 0.5, 0.3813], ["Sn", "1a", 0.8305, 0, 0.4778], ["Bi", "1b", 0.4702, 0.5, 0.9013]], "relaxed_in": "r²SCAN", "starting_structure": "a calculated one, made by putting other elements into a structure from the Materials Project or the Crystallography Open Database and relaxing it with the learned potential PET-OMat"}, "values": {"unscreened_plasma_energy_of_free_electrons_eV": 7.8, "least_unscreened_plasma_energy_over_polarisations_eV": 7.03, "polarisation_of_plasmon_and_onset": "in the direction in which the crystal conducts best", "lowest_plasmon_eV": 10.8, "interband_onset_eV": null, "reflectance_percent": {"450 nm": 70, "550 nm": 73, "633 nm": 77, "650 nm": 78}, "permittivity_at_633_nm": {"ε1": -22, "ε2": 19}, "interband_ε2": {"0.5 eV": 80, "0.75 eV": 79, "1 eV": 54, "1.25 eV": 39, "1.5 eV": 30, "2 eV": 18, "3 eV": 11, "5 eV": 4.8}, "plasmonic_quality_−ε1/ε2_at_633_nm": 1.1, "colour_CIELAB": {"L*": 89, "a*": 2, "b*": 2, "C*": 3}, "sunlight_absorbed_by_an_opaque_piece_percent": 21, "daylight_through_a_10_nm_film_percent": 20, "width_of_hyperbolic_range_eV": 0.0, "absorption_of_a_small_sphere_in_water_um2_per_um3": {"400 to 700 nm": 11, "700 to 1350 nm": 2.1}, "mean_interband_ε2_from_800_to_2500_nm": 56}, "ground_state": {"method": "r²SCAN", "program": "dft", "energy_above_hull_meV_per_atom": 44, "magnetic_order": "none"}, "notes_on_the_results": {"notes": ["The free electrons' plasma energy is 7.80 eV (8.2 at 17° from a, 8.1 along b and 7.0 at 33° from c). The plasmon is given for light polarised in the direction in which the crystal conducts best. With the transitions between bands, the lowest plasmon lies at 10.80 eV, where that polarisation's ε₁ rises through zero and ε₂, with the free electrons' part, is 1.2.", "Up to 8 eV, the mean ε₂ of the transitions between bands has a local peak of 86 at 0.6 eV. For light polarised in the direction in which the crystal conducts best, the ε₂ of the transitions between bands is already over 1 at 0.3 eV, the lowest energy that is looked at, so no onset is given. A clear window, in which it stays under 1 just above the plasmon, is looked for only where the plasmon lies under 5 eV.", "At 633 nm, depending on the polarisation, the reflectance runs from 76 to 81%, a contrast of 5 points.", "The absorption of a small sphere of it in water has no strong, clear peak between 0.5 and 5 eV, but rises to 109 μm² per μm³ by 5 eV. The sphere's plasmon needs ε₁ near −3.5 and a small ε₂.", "The remaining notes are on the crystal's structure and ground state.", "The crystal's relaxation began in space group Cm with 8 atoms in the primitive cell, and ended within 0.03 Å of the higher symmetry of space group Pm.", "Another structure of this formula, one from Alexandria in space group Pmmn, lies 44 meV per atom below the crystal."]}, "run_times": {"this_property": ["r²SCAN single point with independent-particle optics (4 atoms, 616 k-points, 308-point k-mesh for the optics, 63 bands, k·p interpolation between the k-points): 58 s on 4 vCPUs (AMD EPYC)."]}}